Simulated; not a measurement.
{"formula": "Rb3U3GeSe8", "space_group": "R-3m", "property": "magnetic ground state among collinear orders", "method": {"name": "r²SCAN+rVV10", "program": "dft", "known_error": "On compounds of Ce, Yb and the actinides in our tests, it told rightly whether a magnet has a net moment or is an antiferromagnet in 29 of 41, and gave moments to 30 of 43 that have no magnetic order. Its competing phases and elements may have used any of our builds. Put on one zero, their energies agreed within 0.13 meV per atom in nine of ten, but about one magnetic run in fifty ended in another state."}, "notes": ["The moments are spins alone, and a site's is that within a sphere whose radius is about 0.4 of its atom's shortest bond.", "A label such as Se1 counts that element's sites, in the structure's order.", "The values with spin–orbit coupling rest on a further run, with no atom moved and the spins started along c. All the others leave it out. A small change in an actinide's spin doesn't show that the coupling matters little.", "The polarisation is averaged over about 0.1 eV.", "A partly filled 5f shell has several states in r²SCAN, and a calculation can end in one that is up to 0.1 eV per atom above the lowest, with another gap and another ranking of the magnetic orders.", "The moments on uranium are the spins alone, without the orbital moment, which opposes the spin and is usually as large or larger. The real moments on uranium, and their order, may be quite different, or they may vanish.", "r²SCAN+rVV10 can give a metal moments that are too large, or that the real one lacks, and can choose the wrong order."], "caution": "Some of these results are doubtful; see the notes after them.", "values": {"magnetic_order": "ferromagnetic", "kind_of_order_is_decided_in_this_method": false, "net_moment_μB_per_formula_unit": 7.0, "magnetisation_T": 0.17, "site_moments_μB": {"U": 2.24, "Se1": -0.06, "Se2": -0.07}, "spin_polarisation_at_fermi_level_percent": 100, "whole_band_gap_of_the_insulating_spin_eV": 2.28, "with_spin_orbit": {"sizes_of_spin_moments_μB": {"U": 2.1}, "net_spin_moment_μB_per_formula_unit": 6.67}, "without_it_on_the_same_k_points": {"sizes_of_spin_moments_μB": {"U": 2.24}, "net_spin_moment_μB_per_formula_unit": 7.0}, "list_of_orders": [{"order": "spins opposed in none of the U–U pairs at 4.21 Å and all at 8.29 Å", "energy_meV_per_magnetic_atom": -0.1}, {"order": "parallel spins", "energy_meV_per_magnetic_atom": 0}, {"order": "spins opposed in 1/3 of the U–U pairs at 4.21 Å and 5/6 at 8.29 Å", "energy_meV_per_magnetic_atom": 57}, {"order": "spins opposed in 1/3 of the U–U pairs at 4.21 Å and 1/3 at 8.29 Å", "energy_meV_per_magnetic_atom": 61}]}, "structure": {"cell": {"a": 8.412, "c": 23.779}, "sites": [["Rb", "9d", 0.5, 0, 0.5], ["U", "9e", 0.5, 0, 0], ["Ge", "3a", 0, 0, 0], ["Se", "6c", 0, 0, 0.2668], ["Se", "18h", 0.1658, 0.8342, 0.603]], "relaxed_in": "r²SCAN+rVV10", "starting_structure": "a calculated one from the Alexandria database"}, "ground_state": {"method": "r²SCAN+rVV10", "program": "dft", "energy_above_hull_meV_per_atom": 33}, "notes_on_the_results": {"notes": ["By their coarse meshes of k-points, the list's energies can be several meV off.", "The magnetic order is undecided, since the lowest states are too close to rank with confidence. One of them has opposed spins and no net moment, and the values are for another.", "No state is clearly lower than this one, of those found from seven collinear starts. The list's distances and energies, per U, are from rougher runs with fewer k-points, on the structure relaxed from parallel spins. With the full k-points, and relaxed only where that promised a gain, the best other state lies 0.1 meV per U lower. That is so slight that parallel spins are shown by convention. The list leaves out further states, from +67 up.", "It is a half-metal, with its gap in the minority spin. r²SCAN puts the filled 5f levels of uranium too high and the empty ones too low, which can close a gap, and then makes its magnetic order and spin polarisation unreliable."]}}